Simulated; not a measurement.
{"series": "TaI3* → TaI2* + I*, on the clean faces of conductors", "what_changes": "the face", "about": "These values are gathered from the members' own records, and the series may have further members that aren't given here. A pair of members is compared in the methods that have both. The methods disagree on it if two put it in opposite orders, each by more than any stated margin, and it's otherwise too close to tell if one is within that margin. Signs are counted likewise. A percentage is null where the mean size is within the margin. Agreement between methods doesn't show that they're right.", "quantities": [{"quantity": "the reaction's energy, in eV", "methods_and_checks": ["Plane-wave PAW DFT. rev-vdW-DF2 made the structures and vibrations, from starts that learned potentials proposed, and r²SCAN+rVV10, optB88-vdW and RPBE are single points on those structures. optB88-vdW is close kin to rev-vdW-DF2, so their agreement shows little, and RPBE has no dispersion, so it binds large fragments too weakly. A star marks what is adsorbed. Each fragment is alone in its cell on a clean face, where a film that grows is crowded and rough. Energies are electronic, with no zero-point energy unless they say so. Against 9 binding energies of H, O and small molecules on Ru, Rh and Ir, derived from measurements, the mean absolute error was 0.33 eV (29% of the mean size) in rev-vdW-DF2, 0.49 (43%) in r²SCAN+rVV10, 0.33 (29%) in optB88-vdW and 0.29 (25%) in RPBE. In rev-vdW-DF2, all of them were too strong. RPBE's error is mostly that of NH₃ and two alkanes, which it binds too weakly or not at all. In rev-vdW-DF2, 7 differences between them of over 0.2 eV (0.61 on average) were 25% off, and 100% had the right sign. So rev-vdW-DF2 missed our pass mark (0.2 eV and 25%, with differences under 50% off and 85% right in sign). Trends between faces are barely tested. No measured case had a halogen, a precursor or a large ligand, or was on Mo or a compound. In all 26 whole reactions that were checked against tabulated enthalpies (of metal halides, carbonyls and RuO₄), all four methods put the way from the gaseous precursor to the film too far uphill, by a mean 1.6 to 1.9 eV a molecule (47% to 57% of the mean size). Their spread doesn't show this error, and how it's shared among the steps is unknown."], "members": [{"member": "Al₃Ta(110)", "rev-vdW-DF2": 0.01, "r²SCAN+rVV10": 0.0, "optB88-vdW": -0.04, "RPBE": -0.15}, {"member": "TaSi₂(10-12)", "note": "TaI3* moves distant atoms of the slab by up to 0.84 Å, so its energy may include a change of the face itself. TaI2* moves an atom of the slab by 1.56 Å, so it doesn't simply lie on the face as that was cut. I* moves an atom of the slab by 1.39 Å, so it doesn't simply lie on the face as that was cut.", "rev-vdW-DF2": -0.23, "r²SCAN+rVV10": -0.1, "optB88-vdW": -0.15, "RPBE": 0.3}, {"member": "ε-TaN(10-11)", "rev-vdW-DF2": -0.19, "r²SCAN+rVV10": -0.17, "optB88-vdW": -0.18, "RPBE": -0.24}], "agreement": {"margin": 0.05, "all methods but RPBE": {"on_each_member's_sign": {"agree": 2, "disagree": 0, "too_close_to_tell": 1}, "on_each_pair's_order": {"agree": 2, "disagree": 0, "too_close_to_tell": 1}}, "all methods": {"on_each_member's_sign": {"agree": 1, "disagree": 1, "too_close_to_tell": 1}, "on_each_pair's_order": {"agree": 1, "disagree": 1, "too_close_to_tell": 1}}, "r²SCAN+rVV10 against rev-vdW-DF2": {"on_each_member's_sign": {"agree": 2, "disagree": 0, "too_close_to_tell": 1}, "on_each_pair's_order": {"agree": 2, "disagree": 0, "too_close_to_tell": 1}, "mean_difference": 0.0467, "mean_absolute_difference_as_percent_of_the_mean_size": 37.2, "mean_absolute_difference_in_changes_between_members_as_percent_of_their_mean_size": 58.3}, "optB88-vdW against rev-vdW-DF2": {"on_each_member's_sign": {"agree": 2, "disagree": 0, "too_close_to_tell": 1}, "on_each_pair's_order": {"agree": 2, "disagree": 0, "too_close_to_tell": 1}, "mean_difference": 0.0133, "mean_absolute_difference_as_percent_of_the_mean_size": 32.6, "mean_absolute_difference_in_changes_between_members_as_percent_of_their_mean_size": 54.2}, "RPBE against rev-vdW-DF2": {"on_each_member's_sign": {"agree": 1, "disagree": 1, "too_close_to_tell": 1}, "on_each_pair's_order": {"agree": 1, "disagree": 1, "too_close_to_tell": 1}, "mean_difference": 0.107, "mean_absolute_difference_as_percent_of_the_mean_size": 172.1, "mean_absolute_difference_in_changes_between_members_as_percent_of_their_mean_size": 287.5}}}, {"quantity": "the barrier, as the rise from the reactants to the highest of them, the top and the products, in eV", "methods_and_checks": ["Plane-wave PAW DFT. rev-vdW-DF2 made the structures and vibrations, from starts that learned potentials proposed, and r²SCAN+rVV10, optB88-vdW and RPBE are single points on those structures. optB88-vdW is close kin to rev-vdW-DF2, so their agreement shows little, and RPBE has no dispersion, so it binds large fragments too weakly. A star marks what is adsorbed. Each fragment is alone in its cell on a clean face, where a film that grows is crowded and rough. Energies are electronic, with no zero-point energy unless they say so. Against 15 barriers of small molecules on Ru, Rh, Ir and NiAl, derived from measurements (three are those of functionals that match molecular beams, one of them RPBE), the mean absolute error was 0.41 eV (46% of the mean size) in rev-vdW-DF2, 0.50 (55%) in r²SCAN+rVV10, 0.35 (39%) in optB88-vdW and 0.16 (18%) in RPBE. On average rev-vdW-DF2 put the 7 from the gas 0.56 eV (77%) too low, the 5 splittings on the surface 0.29 eV (31%) too low and the 3 recombinations 0.28 eV (22%) too high. In rev-vdW-DF2, 29 differences between them of over 0.2 eV (0.87 on average) were 58% off, and 86% had the right sign. So rev-vdW-DF2 missed our pass mark (0.2 eV and 25%, with differences under 50% off and 85% right in sign). RPBE met it. Trends between faces are barely tested. No measured case had a halogen, a precursor or a large ligand, or was on Mo or a silicide. In all 26 whole reactions that were checked against tabulated enthalpies (of metal halides, carbonyls and RuO₄), all four methods put the way from the gaseous precursor to the film too far uphill, by a mean 1.6 to 1.9 eV a molecule (47% to 57% of the mean size). Their spread doesn't show this error, and how it's shared among the steps is unknown."], "members": [{"member": "Al₃Ta(110)", "rev-vdW-DF2": 0.4, "r²SCAN+rVV10": 0.36, "optB88-vdW": 0.36, "RPBE": 0.31}, {"member": "TaSi₂(10-12)", "note": "TaI3* moves distant atoms of the slab by up to 0.84 Å, so its energy may include a change of the face itself. TaI2* moves an atom of the slab by 1.56 Å, so it doesn't simply lie on the face as that was cut. I* moves an atom of the slab by 1.39 Å, so it doesn't simply lie on the face as that was cut.", "rev-vdW-DF2": 0.16, "r²SCAN+rVV10": 0.31, "optB88-vdW": 0.19, "RPBE": 0.3}, {"member": "ε-TaN(10-11)", "rev-vdW-DF2": 0.03, "r²SCAN+rVV10": 0.04, "optB88-vdW": 0.02, "RPBE": 0.04}], "agreement": {"margin": 0.05, "all methods but RPBE": {"on_each_member's_sign": {"agree": 2, "disagree": 0, "too_close_to_tell": 1}, "on_each_pair's_order": {"agree": 2, "disagree": 0, "too_close_to_tell": 1}}, "all methods": {"on_each_member's_sign": {"agree": 2, "disagree": 0, "too_close_to_tell": 1}, "on_each_pair's_order": {"agree": 2, "disagree": 0, "too_close_to_tell": 1}}, "r²SCAN+rVV10 against rev-vdW-DF2": {"on_each_member's_sign": {"agree": 2, "disagree": 0, "too_close_to_tell": 1}, "on_each_pair's_order": {"agree": 2, "disagree": 0, "too_close_to_tell": 1}, "mean_difference": 0.04, "mean_absolute_difference_as_percent_of_the_mean_size": 33.9, "mean_absolute_difference_in_changes_between_members_as_percent_of_their_mean_size": 51.4}, "optB88-vdW against rev-vdW-DF2": {"on_each_member's_sign": {"agree": 2, "disagree": 0, "too_close_to_tell": 1}, "on_each_pair's_order": {"agree": 3, "disagree": 0}, "mean_difference": -0.00667, "mean_absolute_difference_as_percent_of_the_mean_size": 13.6, "mean_absolute_difference_in_changes_between_members_as_percent_of_their_mean_size": 18.9}, "RPBE against rev-vdW-DF2": {"on_each_member's_sign": {"agree": 2, "disagree": 0, "too_close_to_tell": 1}, "on_each_pair's_order": {"agree": 2, "disagree": 0, "too_close_to_tell": 1}, "mean_difference": 0.02, "mean_absolute_difference_as_percent_of_the_mean_size": 40.7, "mean_absolute_difference_in_changes_between_members_as_percent_of_their_mean_size": 62.2}}}]}